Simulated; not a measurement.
{"formula": "MgCd7Te8", "space_group": "F-43m", "property": "surface energy and band edges", "of": {"face": "(3 3 1)", "terminations": ["4 Te, with 4 Cd at 0.36 Å beneath it as cut", "MgCd3, with 4 Te at 0.38 Å beneath it as cut"]}, "method": {"name": "r²SCAN+rVV10 on a slab", "program": "dft"}, "notes": ["The cut breaks 6.0 Cd–Te (2.82 Å) and 0.5 Mg–Te (2.79 Å) bonds per nm², for the two new faces together.", "The slab's two sides differ, so its energy and stress are their means, and any pair of numbers is in the order of the terminations.", "The slab is bare and stoichiometric. A learned potential (PET-OMat) chose its cut.", "The values leave out spin–orbit coupling.", "The remaining notes are on the crystal's structure and ground state.", "The gap in r²SCAN+rVV10 is typically 20 to 30% too narrow, by our tests.", "With spin–orbit coupling a gap in r²SCAN+rVV10 is usually too narrow, so it needn't be nearer the real one than the gap without."], "caution": "Some of these results are doubtful; see the notes after them.", "structure": {"cell": {"a": 13.013}, "sites": [["Mg", "4a", 0, 0, 0], ["Cd", "4b", 0.5, 0.5, 0.5], ["Cd", "24g", 0.0007, 0.25, 0.25], ["Te", "16e", 0.1236, 0.1236, 0.1236], ["Te", "16e", 0.625, 0.625, 0.625]], "relaxed_in": "r²SCAN+rVV10", "starting_structure": "an ordered model of a disordered alloy, made by putting other elements into a structure from the Materials Project or the Crystallography Open Database and relaxing it with the learned potential PET-OMat", "slab": {"atoms": 96, "thickness_A": 17.9, "surface_cell": {"a": 9.2, "b": 20.58, "gamma": 77.1}}}, "values": {"mean_surface_energy_J_per_m2": null, "ionisation_energy_eV": null, "electron_affinity_eV": null}, "ground_state": {"method": "r²SCAN+rVV10", "program": "dft", "energy_above_hull_meV_per_atom": 1, "magnetic_order": "none"}, "notes_on_the_results": {"notes": ["As cut, the slab seems to have an electric field inside, from a polar cut or from charge that passes between its sides, and it wasn't relaxed. Another termination of this face needn't have one. Such a field tilts a slab's levels, and makes its energy depend on its thickness. So its figures are unreliable, and none is given as a value.", "The remaining notes are on the crystal's structure and ground state.", "The ground state's band edges weren't searched for again with spin–orbit coupling, so its gap with that may be too wide."], "on_the_method": {"known_error": "None applies, since it gives no value."}}, "run_times": {"this_property": ["The learned potential PET-OMat, first guess at the structure, which DFT may not use (16 atoms): 8 s on 4 vCPUs (Intel Xeon).", "The learned potential PET-OMat, screening and relaxations of candidate slabs, 4 runs (at most 128 atoms): from 54 s (1 face) to 3.6 min (7 faces) on 16 vCPUs, summing to 7.0 min.", "r²SCAN+rVV10 single point, 26 runs: from 15 s (32 atoms, 9 k-points, cell with vacuum) to 11 min (96 atoms, 20 k-points, cell with vacuum) on 16 vCPUs, summing to 67 min.", "r²SCAN+rVV10 single point, 4 runs: from 26 s (16 atoms, 36 k-points) to 63 s (16 atoms, 72 k-points) on 4 vCPUs (AMD EPYC), summing to 2.6 min.", "r²SCAN+rVV10 relaxation in a fixed cell, 10 runs (4 k-points, cell with vacuum): from 45 s (48 atoms, 4 steps) to 6.0 min (96 atoms, 7 steps) on 16 vCPUs, summing to 25 min.", "r²SCAN+rVV10 single point with band energies, 5 runs (cell with vacuum): from 48 s (48 atoms, 9 k-points, bands at 8 k-points) to 11 min (96 atoms, 6 k-points, bands at 14 k-points) on 16 vCPUs, summing to 30 min.", "r²SCAN+rVV10 single point with band energies, 2 runs (16 atoms, bands at 1 k-point): 10 s (16 k-points) and 14 s (3×3×3 k-mesh) on 4 vCPUs (AMD EPYC).", "HSE06 single point (16 atoms, 3×3×3 k-mesh): 21 s on 16 vCPUs (AMD EPYC).", "HSE06 single point, 3 runs (cell with vacuum): from 15 min (32 atoms, 4 k-points) to 43 min (48 atoms, 2 k-points) on 16 vCPUs (AMD EPYC), summing to 85 min.", "HSE06 single point (64 atoms, 4 k-points, cell with vacuum): 4.8 h on 32 vCPUs (Intel Xeon).", "HSE06 single point, out of memory (64 atoms, 4 k-points, cell with vacuum): 19 s on 16 vCPUs (AMD EPYC).", "Together these used 213 vCPU-hours.", "These runs were for 8 cuts of its faces together."]}}